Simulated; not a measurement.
{"formula": "Ba5Au2O8", "space_group": "I4/mmm", "property": "Raman spectrum", "method": {"name": "harmonic modes at Γ, from force constants, Born charges and Raman tensors by perturbation theory in r²SCAN, with Placzek's formula for a powder's areas at 532 nm and 300 K, off resonance", "program": "The DFT code, with our own scripts for the modes, their symmetries and their areas", "known_error": "In our tests on 40 insulators, half of 110 measured Raman lines were met within 1.4%, and nine in ten within 7%; the line of largest area was the one that is measured strongest in 8 of 10 crystals (whose spectra we took from memory), and no efficiency was set against a measured one."}, "notes": ["Strongest means of largest area. Widths aren't calculated, and a narrow line may stand taller.", "Only a few kinds of bond are examined in naming a mode's motion, so it may also stretch others.", "The values leave out spin–orbit coupling.", "The remaining notes are on the crystal's structure and ground state.", "In our tests on compounds of Rh, Ir, Pd, Pt or Au with oxygen or a halogen, the gap in r²SCAN was typically 30 to 50% narrower than HSE06's, which may itself be too wide."], "caution": "Some of these results are doubtful; see the notes after them.", "values": {"lines_allowed_by_symmetry": 14, "strongest_line_cm-1": 558, "strongest_line_percent_of_area": 39, "strongest_line_efficiency_1e-9_per_cm_per_sr": 450, "total_efficiency_1e-9_per_cm_per_sr": 1200, "lines": [{"frequency_cm-1": 73, "symmetry": "B1g", "area_percent_of_strongest": "<1", "kinetic_energy_and_motion": "Au 62%, Ba 33%; shifts AuO₄ groups"}, {"frequency_cm-1": 89, "symmetry": "B2g", "area_percent_of_strongest": "<1", "kinetic_energy_and_motion": "Ba 100%"}, {"frequency_cm-1": 100, "symmetry": "Eg", "area_percent_of_strongest": 5, "kinetic_energy_and_motion": "Au 74%; shifts AuO₄ groups"}, {"frequency_cm-1": 119, "symmetry": "A1g", "area_percent_of_strongest": 2, "kinetic_energy_and_motion": "Ba 100%"}, {"frequency_cm-1": 119, "symmetry": "B1g", "area_percent_of_strongest": 2, "kinetic_energy_and_motion": "Ba 67%, Au 32%"}, {"frequency_cm-1": 140, "symmetry": "Eg", "area_percent_of_strongest": 12, "kinetic_energy_and_motion": "Ba 81%"}, {"frequency_cm-1": 216, "symmetry": "Eg", "area_percent_of_strongest": 50, "kinetic_energy_and_motion": "O 93%; turns AuO₄ groups"}, {"frequency_cm-1": 312, "symmetry": "B1g", "area_percent_of_strongest": 11, "kinetic_energy_and_motion": "O 94%; bends AuO₄ groups"}, {"frequency_cm-1": 314, "symmetry": "A1g", "area_percent_of_strongest": 11, "kinetic_energy_and_motion": "O 100%; bends AuO₄ groups"}, {"frequency_cm-1": 315, "symmetry": "Eg", "area_percent_of_strongest": 1, "kinetic_energy_and_motion": "O 97%; bends AuO₄ groups"}, {"frequency_cm-1": 424, "symmetry": "B2g", "area_percent_of_strongest": 8, "kinetic_energy_and_motion": "O 100%; bends AuO₄ groups"}, {"frequency_cm-1": 480, "symmetry": "Eg", "area_percent_of_strongest": 7, "kinetic_energy_and_motion": "O 86%; stretches Au–O antisymmetrically"}, {"frequency_cm-1": 486, "symmetry": "B1g", "area_percent_of_strongest": 48, "kinetic_energy_and_motion": "O 100%; stretches Au–O antisymmetrically"}, {"frequency_cm-1": 558, "symmetry": "A1g", "area_percent_of_strongest": 100, "kinetic_energy_and_motion": "O 100%; stretches Au–O symmetrically"}], "optical_modes_by_where_symmetry_allows_them": {"Raman": "3A1g + 4B1g + 2B2g + 5Eg", "infrared": "4A2u + 6Eu", "neither Raman nor infrared": "A1u + 2A2g + 2B1u + 2B2u"}, "mean_electronic_permittivity": 4.53}, "structure": {"cell": {"a": 8.662, "c": 7.01}, "sites": [["Ba", "2a", 0, 0, 0], ["Ba", "8h", 0.2775, 0.2775, 0], ["Au", "4d", 0, 0.5, 0.25], ["O", "16n", 0, 0.2647, 0.2352]], "relaxed_in": "r²SCAN", "starting_structure": "a calculated one, made by putting other elements into a structure from the Materials Project or the Crystallography Open Database and relaxing it with the learned potential PET-OMat"}, "ground_state": {"method": "r²SCAN", "program": "dft", "energy_above_hull_meV_per_atom": 0, "magnetic_order": "none"}, "notes_on_the_results": {"notes": ["In the vibration at 558 cm⁻¹, with the largest move of an atom taken as 0.1 Å, the first-order changes of length include +0.10 Å for Au–O (2.04 Å long) and −0.08 to 0.00 Å for Ba–O (2.70 to 2.92 Å long, and changing most at 2.82).", "With a least direct gap of only 1.67 eV in r²SCAN, the Raman strengths are rough, and in our test a gap of 1.2 eV gave ZnO the wrong strongest line. They grow fast as a gap narrows, so any error in the gap shows in them, and a laser of 2.33 eV that is near the real gap, or above it, gives other strengths, by resonance.", "A separate calculation of its harmonic spectrum, by frozen waves, found no imaginary mode at its own wavevectors."]}, "run_times": {"this_property": ["r²SCAN DFPT Γ-point phonons, permittivity and Born charges with their ground state (15 atoms, 4×4×4 k-mesh, further k-points of its own for the field's response): 43 s on 16 vCPUs (Intel Xeon).", "r²SCAN DFPT Raman tensors and χ⁽²⁾ with their ground state (15 atoms, 4×4×4 k-mesh, further k-points of its own for the field's response): 2.1 min on 16 vCPUs (Intel Xeon).", "Together these used 46 vCPU-minutes."]}}